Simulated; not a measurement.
{"formula": "SrGe2Br6", "space_group": "P2_1/c", "property": "spin–orbit splittings at the band edges", "method": {"name": "r²SCAN with spin–orbit coupling", "program": "dft", "known_error": "In our tests on 11 semiconductors with no atom heavier than tellurium, r²SCAN's split-off energies were typically 5% under the measured ones (in Carrier and Wei, arXiv:cond-mat/0403409), while its gaps are usually too narrow, and its spin splittings have had only one test against measurement (Sakano et al., arXiv:1205.3005)."}, "notes": ["The bands, and so the gap, were made self-consistent with spin–orbit coupling, with no atom moved.", "The crystal has an inversion, which with time reversal keeps every level twofold, so no band's spins are split.", "Coordinates of k are in the reciprocal axes of the conventional cell.", "The remaining notes are on the crystal's structure and ground state.", "The gap of a halide in r²SCAN+rVV10 is typically 25 to 35% too narrow, by our tests."], "structure": {"cell": {"a": 7.485, "b": 6.477, "c": 14.272, "beta": 119.96}, "sites": [["Sr", "2a", 0, 0, 0], ["Ge", "4e", 0.3312, 0.0393, 0.8304], ["Br", "4e", 0.0617, 0.268, 0.8422], ["Br", "4e", 0.3345, 0.2366, 0.6741], ["Br", "4e", 0.365, 0.7456, 0.5211]], "relaxed_in": "r²SCAN+rVV10", "starting_structure": "a calculated one from the Alexandria database"}, "values": {"r²SCAN_gap_without_the_coupling_eV": 3.16, "r²SCAN_gap_with_the_coupling_eV": 3.12, "valence_top_at": "Γ", "conduction_bottom_at": "near k = (0.48, 0, −0.56)", "valence_spin_splitting_meV": 0, "valence_spin_splitting_coefficient_α_eV_Å": 0, "conduction_spin_splitting_meV": 0, "conduction_spin_splitting_coefficient_α_eV_Å": 0}, "ground_state": {"method": "r²SCAN+rVV10", "program": "dft", "energy_above_hull_meV_per_atom": 39, "magnetic_order": "none"}, "notes_on_the_results": {"notes": ["Without the coupling, neither edge is a threefold level that lies clear of the other bands, so no split-off energy is given."]}, "run_times": {"this_property": ["r²SCAN single point (18 atoms, 18 k-points): 18 s on 4 vCPUs (Intel Xeon).", "r²SCAN single point (18 atoms, 80 k-points): 9 s on 16 vCPUs (Intel Xeon).", "r²SCAN single point with band energies, 5 runs (18 atoms, 18 k-points): from 8 s (bands at 15 k-points) to 13 s (bands at 25 k-points) on 16 vCPUs (Intel Xeon), summing to 52 s.", "r²SCAN+SOC single point with band energies (18 atoms, 18 k-points, with a search for the band edges over many further k-points): 29 s on 16 vCPUs (Intel Xeon).", "Together these used 25 vCPU-minutes."]}}